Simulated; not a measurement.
{"film": "amorphous InGaZnO₄ of low density (4.75 g/cm³)", "defect": "one H in an oxygen vacancy", "series": "Single H atoms in oxygen vacancies in amorphous InGaZnO₄ of low density (4.75 g/cm³), from site to site", "method": "Plane-wave PAW DFT in our DFT code, at the one k-point (¼, ¼, ¼) and at the film's own fixed lattice. r²SCAN found the structures, with the middle of a smooth cutoff at 330 eV in the searches and then at 540 eV. HSE06, DD-PBE0 and HISS are single points at those structures, at 510 eV. DD-PBE0 has 1/ε∞ = 0.337 of exact exchange, by the film's calculated ε∞, and HISS is a double range-separated hybrid. An even number of electrons was relaxed without spin, and then tested for a lower magnetic state in r²SCAN, but in the hybrids only at saddles with a narrow gap. \"HSE06, relaxed\" is no single point, but has each structure converged again in HSE06. At each charge DFT relaxed starting structures about the site, and for a full shell that stayed there a learned potential proposed more. The lowest form at the site was taken, which needn't be the lowest in the cell. Where hops were searched, it then settled, step by step, into any lower minimum that it reaches with its electrons kept, either over less than 0.2 eV or, if that minimum is no hop away, by a way no higher than its lowest hop. Values are for the settled form unless they say otherwise. Only forms with the H on metal were searched, and a hydroxyl beside trapped electrons may lie lower. Further electrons count as the defect's if a metal within 4.2 Å of the H has a good share of them, so their trap may be a new bond beside it. Some starts at −1 moved metals or an O by 1 to 3 Å to make room for one, and how fast such a form arises is unknown. The learned potential followed up only the first round of those starts, and only where that gave a new or lower form. A formation energy has the Fermi level at the conduction edge, counts O from ½O₂ and H from ½H₂ at rest, and has Kumagai and Oba's correction for a charge's images. A level (q/q′) is the Fermi level at which those charges tie. Levels are counted from the same method's conduction edge in the perfect cell, with its atoms at rest, so a negative one is in the gap and a positive one in the band. That edge is at Γ, from a 2×2×2 mesh. Electrons that spread over more than a quarter of the atoms are the band's, and give no value. Atoms' shares and charges, lengths and harmonic wavenumbers are r²SCAN's. A free energy adds the ideal gas and three modes for each atom that comes or goes, and no other change in the film's vibrations or edges. To see whether the glass itself had relaxed, each full shell's form was undone, with any missing O put back in the best of up to 25 holes. A form one hop away wasn't, and may include such a gain. It's the end of one of the lowest few hops, and others may end lower. In, Ga and Zn count as bonded to O within 2.65, 2.35 and 2.5 Å, and to H within 2.45, 2.2 and 2.25. A bond to O is broken or made if it passes that by 0.15 Å on both sides. Coordinates are in Å from the O, the vacant site, the H or the middle of two H.", "film's_making": "The film is modelled by 8 cubic, periodic and stoichiometric cells of 168 atoms, with no surface and no hydrogen of their own. A learned potential cooled each from a melt, at 10 K/ps from 1,900 to 700 K, in a swollen box that it then released, which left it less dense, with wider voids. r²SCAN relaxed the cells to zero pressure, though a cube keeps a shear stress of about 1 GPa, and aged them: it put a vacancy (neutral, and +2) or a proton at each O, or a hydride beside each metal atom, relaxed, undid that and relaxed again, and kept any form that was over 0.04 eV lower with no O–O or metal–metal bond. A wider search can still find lower ones. A sputtered or ALD film isn't made so, and its structure may differ.", "known_errors": "At 34 sites r²SCAN's search was repeated with twice the effort and another seed. Of their 60 forms, 49 kept their energy within 0.05 eV. Seven came out lower, by up to 0.4 eV (about 30% of r²SCAN's gap), and four higher, by up to 0.75. Forms in five compositions were relaxed again in cells eight times as large, in r²SCAN at the lower cutoff and with no new search. Some bare vacancies then gave their electrons to the band, and fell by 0.4 to 1.5 eV (30% of r²SCAN's gap or more), so the small cell can hold forms that a film wouldn't. They were all three neutral ones whose filled level lay within 0.3 eV of the conduction edge, three of 13 from there to 0.7, and seven of nine at +1 within 0.6, but none of 13 deeper forms. With electrons kept at the defect, 39 levels moved by 0.05 eV (root mean square; 4% of that gap), and 81 formation energies by 0.06, but 20 others, in which more than five atoms move over 0.5 Å, by 0.18 (15%). At the same structures, 16 r²SCAN levels differed in VASP by 0.04 eV, and 40 formation energies by 0.07 (root mean squares; 3 and 5% of the gap). From each method's conduction edge, 29 levels lay on average 0.57 eV higher in r²SCAN than in the RPA with G₀W₀'s edge, and 0.40 higher in HSE06 (19 and 14% of G₀W₀'s gap). DD-PBE0's and HISS's differed from the RPA's by 2 and 5% of it (root mean squares), though their gaps are 17% wider. Those tests were made before starts that rearrange the film were added at −1. With about twice the starts, that form's energy then stayed within 0.05 eV at 11 of 16 sites, fell at two, by up to 0.7 eV (about half of r²SCAN's gap), and rose at three, by up to 0.5. In cells eight times as large, 20 forms with two electrons trapped beside one H were relaxed again too. Five of the nine whose filled level lay over r²SCAN's conduction edge or within 0.3 eV of it gave them to the band, but none of 11 deeper ones. With their electrons kept, their levels moved by 0.05 eV (root mean square; 3% of r²SCAN's gap). ", "lab_check": "We found no measured thermodynamic level or formation energy of this defect in an amorphous film, so those and their trends with composition are unchecked. In crystalline ZnO, r²SCAN makes H on an O site a shallow donor, as is observed. Five of hydrogen's harmonic wavenumbers in crystalline ZnO and In₂O₃ were 5.3% from measured ones in r²SCAN (root mean square, with the stretches' anharmonicity taken out), which just misses our bar of 5%. This defect's two were 8% low and 5% high. HSE06's gap of amorphous InGaZnO₄ is 21% under measured ones, and DD-PBE0's and HISS's are 8 to 9% over.", "cell": {"atoms": "In24 Ga24 Zn24 O96", "side_Å": 13.77, "film's_density_g/cm³": 4.75}, "site": "cell 5, site 150 (In2Ga), an O that was chosen at random, apart from its cell's others", "that_O_in_the_perfect_film": {"its_metals_(and_how_many_O_each_has)": "Ga at 1.82 Å (4 O), In at 2.06 Å (5 O), In at 2.11 Å (5 O)", "Bader_charge_e": -1.29, "electron's_potential_energy_over_the_mean_at_O_eV": 0.25, "atoms_within_3.5_Å_xyz": "O 0.00 0.00 0.00; Ga -0.47 0.91 -1.50; In -0.46 -1.75 0.98; In 2.01 -0.41 -0.47; O 0.84 -0.01 -2.54; O 1.73 -1.84 1.10; O -1.20 -0.61 2.59; O -1.14 2.42 1.26; O 0.29 2.58 -1.44; O -2.24 0.92 -1.88; O 2.93 1.35 -0.17; Ga -1.51 1.18 2.63; O -1.59 -2.85 -0.42"}, "cell's_gap_eV": {"r²SCAN": 1.6, "HSE06": 2.72, "DD-PBE0": 4.27, "HISS": 3.61, "HSE06, relaxed": 2.77}, "calculated_static_permittivity_in_the_correction": 8.0, "charges": [{"charge": "+1", "starting_structures": "27", "hydrogen_is": "H on metal", "hydrogen": [{"nearest_O_Å": 2.592, "its_metals": "Ga at 1.65 Å (3 O), In at 1.97 Å (4 O)", "Bader_charge_e": -0.47}], "from_the_chosen_site_Å": 0.35, "film's_change": {"furthest_move": "In by 0.29 Å"}, "atoms_within_3.5_Å_xyz": "H 0.00 0.00 0.00; Ga -0.14 0.91 -1.36; In -0.13 -1.71 0.96; O 1.22 -0.07 -2.29; In 2.60 -0.41 -0.58; O -0.75 -0.55 2.58; O 1.99 -1.70 0.95; O -1.89 0.92 -1.83; O -0.76 2.39 1.31; O 0.62 2.56 -1.29; O -1.26 -2.78 -0.42; Ga -1.16 1.23 2.73; O 3.19 1.40 -0.12", "H's_wavenumbers_cm⁻¹": [1732, 741, 616], "formation_energy_eV": {"r²SCAN": 3.38, "HSE06": 3.45, "DD-PBE0": 4.18, "HISS": 4.07, "HSE06, relaxed": 3.48}, "of_which_the_images'_correction_in_r²SCAN_eV": 0.16, "a_lower_form_one_hop_away": {"hop": "from H on metal to a hydroxyl", "barrier_in_r²SCAN_eV": 1.08, "formation_energy_eV": {"r²SCAN": 3.27, "HSE06": 3.3, "DD-PBE0": 4.09, "HISS": 4.09, "HSE06, relaxed": 3.33}}, "to_add_for_a_free_energy_eV": {"for its O, against 0.2 bar of O₂": {"100 °C": -0.4}, "for its H, against 0.05 bar of H₂": {"100 °C": 0.31}, "note": "Those two gases can't be in equilibrium together. In H₂, water sets a far lower potential for O, which wasn't calculated."}}, {"charge": "0", "starting_structures": "11, of which 7 gave electrons to the conduction band", "hydrogen_is": "H on metal", "hydrogen": [{"nearest_O_Å": 2.722, "its_metals": "Ga at 1.63 Å (3 O), In at 1.89 Å (4 O)", "Bader_charge_e": -0.44}], "trapped_electrons": {"of_the_highest_filled_level": "In with 3 O has 49% (and gains 0.57 e)"}, "from_the_chosen_site_Å": 0.31, "film's_change": {"furthest_move": "In by 1.43 Å", "move_over_0.5_Å": "1 In", "bonds_broken": "1 In–O"}, "trapped_electrons'_Kohn–Sham_level_eV": {"r²SCAN": -0.73, "HSE06": -1.26, "DD-PBE0": -2.57, "HISS": -1.76, "HSE06, relaxed": -1.28}, "formation_energy_eV": {"r²SCAN": 3.77, "HSE06": 3.66, "DD-PBE0": 3.83, "HISS": 4.03, "HSE06, relaxed": 3.66}}, {"charge": "−1", "starting_structures": "65, of which 29 gave electrons to the conduction band, 7 trapped their charge elsewhere in the film and 1 went to another place or bonding", "hydrogen_is": "H on metal", "hydrogen": [{"nearest_O_Å": 2.761, "its_metals": "Ga at 1.62 Å (3 O), In at 1.91 Å (4 O)", "Bader_charge_e": -0.44}], "trapped_electrons": {"of_the_highest_filled_level": "In with 3 O has 48% (and gains 0.99 e)"}, "from_the_chosen_site_Å": 0.32, "film's_change": {"furthest_move": "In by 1.76 Å", "move_over_0.5_Å": "1 In and 1 O", "bonds_broken": "1 In–O"}, "atoms_within_3.5_Å_xyz": "H 0.00 0.00 0.00; Ga -0.16 0.84 -1.37; In 0.04 -1.62 1.00; O -1.98 0.96 -1.66; O -0.79 -0.51 2.60; O 0.65 -0.10 -2.70; O -0.84 2.44 1.35; O 0.60 2.50 -1.40; O 2.10 -1.72 1.29; O -1.23 -2.73 -0.30; O 2.93 1.20 0.08; Ga -1.22 1.25 2.74", "H's_wavenumbers_cm⁻¹": [1876, 699, 559], "trapped_electrons'_Kohn–Sham_level_eV": {"r²SCAN": 0.11, "HSE06": -0.27, "DD-PBE0": -1.4, "HISS": -0.52, "HSE06, relaxed": -0.45}, "formation_energy_eV": {"r²SCAN": 4.0, "HSE06": 3.69, "DD-PBE0": 3.34, "HISS": 3.91, "HSE06, relaxed": 3.63}, "of_which_the_images'_correction_in_r²SCAN_eV": 0.15, "to_add_for_a_free_energy_eV": {"for its O, against 0.2 bar of O₂": {"100 °C": -0.4}, "for its H, against 0.05 bar of H₂": {"100 °C": 0.31}, "note": "Those two gases can't be in equilibrium together. In H₂, water sets a far lower potential for O, which wasn't calculated."}}], "level_(+1/−1)_from_the_conduction_edge_eV": {"r²SCAN": 0.31, "HSE06": 0.12, "DD-PBE0": -0.42, "HISS": -0.08, "HSE06, relaxed": 0.07}, "that_level_with_the_lower_forms_one_hop_away_eV": {"r²SCAN": 0.36, "HSE06": 0.19, "DD-PBE0": -0.37, "HISS": -0.09, "HSE06, relaxed": 0.15}, "stable_charge_at_the_conduction_edge,_before_any_hop": {"r²SCAN": "+1", "HSE06": "+1", "DD-PBE0": "−1", "HISS": "−1", "HSE06, relaxed": "+1"}, "those_methods_agree_on_it": false, "formation_energy_of_this_site's_vacancy_with_no_H,_before_any_settling_elsewhere,_by_charge_eV": {"+2": {"r²SCAN": 3.66, "HSE06": 3.87, "DD-PBE0": 5.17, "HISS": 4.7, "HSE06, relaxed": 3.93}, "0": {"r²SCAN": 3.46, "HSE06": 3.32, "DD-PBE0": 3.56, "HISS": 3.87, "HSE06, relaxed": 3.32}}, "energy_of_filling_it_from_H₂,_for_each_H,_with_electrons_at_the_conduction_edge_eV": {"from charge 0 to +1": {"r²SCAN": -0.08, "HSE06": 0.13, "DD-PBE0": 0.62, "HISS": 0.2, "HSE06, relaxed": 0.16}, "from charge +2 to +1": {"r²SCAN": -0.28, "HSE06": -0.42, "DD-PBE0": -0.99, "HISS": -0.63, "HSE06, relaxed": -0.44}}, "notes": ["At charge −1, in r²SCAN and HSE06, the highest filled level lies over the conduction edge or within 0.3 eV of it, so in a larger cell the band may take its electrons.", "At charge −1, a start whose charge was trapped further off, and so doesn't count as this defect's, lay 0.1 eV lower in the search."], "note_on_the_runs": "A run of rough relaxations has up to four, with the time of all and the steps of the longest.", "run_times": ["rough r²SCAN relaxations of a search, in our DFT code, 13 runs (168 atoms): 52 to 394 s each on 8 vCPUs (AMD EPYC, Intel Xeon).", "relaxations with a learned potential, and not DFT, 2 runs (168 atoms): 7 s each on one shared H100.", "rough r²SCAN relaxations of a search, in our DFT code, 27 runs (168 atoms): 226 to 1,707 s each on 4 vCPUs (AMD EPYC, Intel Xeon).", "r²SCAN relaxation and single point, in our DFT code, 4 runs (168 atoms): 282 to 616 s each on 8 vCPUs (AMD EPYC, Intel Xeon).", "single points in HSE06, DD-PBE0, HISS, with the search for lower states, in our DFT code, 2 runs (168 atoms): 49 to 50 s each on one H200.", "HSE06 relaxation and single point, in our DFT code, 2 runs (168 atoms): 27 to 31 s each on one H200.", "r²SCAN force constants by finite differences, in our DFT code, 3 runs (168 atoms): 255 to 413 s each on 8 vCPUs (AMD EPYC, Intel Xeon).", "single points in HSE06, DD-PBE0, HISS, with the search for lower states, in our DFT code, 2 runs (168 atoms): 53 to 174 s each on one H100.", "HSE06 relaxation and single point, in our DFT code, 2 runs (168 atoms): 40 to 68 s each on one H100.", "the molecule O₂ in each method, in our DFT code (2 atoms): 75 s on one H200.", "the molecule H₂ in each method, in our DFT code (2 atoms): 55 s on one H200.", "single points in r²SCAN, HSE06, DD-PBE0, HISS, with the search for lower states, in our DFT code (168 atoms): 198 s on one H200.", "single points in HSE06, with the search for lower states, in our DFT code (168 atoms): 40 s on one H200."]}